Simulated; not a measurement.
{"formula": "C20H16N2", "space_group": "P2_1", "property": "Bader charges", "method": {"name": "r²SCAN+rVV10, with Bader's analysis of the density", "program": "our DFT code", "known_error": "In our tests on over 100 crystals, our DFT code's and VASP's mean charges of an element differed by 0.01 e in the median, and by about 0.3 e at most, in perchlorates, where our DFT code's match a calculation with all the electrons."}, "notes": ["Sites are numbered by element in the order of the structure's list, and are given only where an element's atoms differ by 0.05 e or more.", "A Bader charge is not an oxidation state: in a salt it's usually smaller, and in an alloy it also counts how the atoms share the space.", "Our own script averages the atoms' charges, and gives any maximum of the density on a bond between two like atoms of a non-metal or metalloid to those atoms.", "The remaining notes are on the crystal's structure and ground state.", "In a crystal of molecules, the gap in r²SCAN+rVV10 was typically 35 to 45% narrower than by G₀W₀ in our tests."], "values": {"mean_charges_e": {"C": 0.09, "H": 0.06, "N": -1.35}, "charges_of_unlike_sites_e": {"C1": 0.36, "C2": -0.04, "C3": 0.37, "C4": 0.84, "C5": 0.0, "C6": -0.03, "C7": 0.35, "C8": -0.04, "C9": -0.05, "C10": -0.03, "C11": -0.04, "C12": 0.29, "C13": -0.02, "C14": -0.03, "C15": -0.05, "C16": -0.03, "C17": -0.04, "C18": -0.04, "C19": -0.05, "C20": -0.03, "H1": 0.06, "H2": 0.11, "H3": 0.06, "H4": 0.07, "H5": 0.05, "H6": 0.05, "H7": 0.09, "H8": 0.06, "H9": 0.07, "H10": 0.06, "H11": 0.06, "H12": 0.05, "H13": 0.05, "H14": 0.06, "H15": 0.06, "H16": 0.04}, "mean_basin_volumes_Å3": {"C": 11.1, "H": 6.7, "N": 11.0}}, "structure": {"cell": {"a": 8.505, "b": 6.035, "c": 14.334, "beta": 101.43}, "sites": [["C", "2a", 0.081, 0, 0.2299], ["C", "2a", 0.1037, 0.579, 0.9685], ["C", "2a", 0.1237, 0.5449, 0.6032], ["C", "2a", 0.164, 0.3227, 0.7517], ["C", "2a", 0.1515, 0.5544, 0.5129], ["C", "2a", 0.1588, 0.1912, 0.2074], ["C", "2a", 0.1725, 0.5568, 0.8883], ["C", "2a", 0.17, 0.8391, 0.2882], ["C", "2a", 0.1959, 0.6572, 0.053], ["C", "2a", 0.2366, 0.1205, 0.778], ["C", "2a", 0.2333, 0.3795, 0.4765], ["C", "2a", 0.2579, 0.1871, 0.6258], ["C", "2a", 0.2848, 0.1988, 0.5324], ["C", "2a", 0.2956, 0.0362, 0.7005], ["C", "2a", 0.322, 0.2188, 0.2417], ["C", "2a", 0.3336, 0.6135, 0.8945], ["C", "2a", 0.3327, 0.8693, 0.3228], ["C", "2a", 0.3561, 0.714, 0.0594], ["C", "2a", 0.4101, 0.0591, 0.3002], ["C", "2a", 0.4244, 0.6911, 0.9793], ["H", "2a", -0.0205, 0.5339, 0.965], ["H", "2a", 0.0632, 0.673, 0.6352], ["H", "2a", 0.0913, 0.3175, 0.1629], ["H", "2a", 0.1101, 0.6989, 0.4703], ["H", "2a", 0.1107, 0.6893, 0.3047], ["H", "2a", 0.1418, 0.6735, 0.115], ["H", "2a", 0.2457, 0.0445, 0.8471], ["H", "2a", 0.2537, 0.3866, 0.4043], ["H", "2a", 0.3468, 0.0629, 0.5058], ["H", "2a", 0.3578, 0.8821, 0.6971], ["H", "2a", 0.3795, 0.3685, 0.2231], ["H", "2a", 0.3877, 0.594, 0.8325], ["H", "2a", 0.4001, 0.743, 0.3677], ["H", "2a", 0.4267, 0.774, 0.126], ["H", "2a", 0.4508, 0.2336, 0.0174], ["H", "2a", 0.463, 0.5806, 0.6712], ["N", "2a", 0.0849, 0.4697, 0.8017], ["N", "2a", 0.1771, 0.3656, 0.6592]], "relaxed_in": "r²SCAN+rVV10", "starting_structure": "a measured one from the Crystallography Open Database"}, "ground_state": {"method": "r²SCAN+rVV10", "program": "our DFT code", "energy_above_hull_meV_per_atom": 193, "magnetic_order": "none"}, "notes_on_the_results": {"notes": ["The basins leave out 3% of the cell, where the density is under 0.001 electrons per bohr³.", "The remaining notes are on the crystal's structure and ground state.", "Its volume ends 7% smaller than in the measured structure from which it began. The calculation leaves out thermal and zero-point expansion."]}, "run_times": {"this_property": ["Our DFT code, r²SCAN+rVV10 single point with Bader charges (76 atoms, 60 k-points): 48 s on 16 vCPUs (AMD EPYC)."]}}